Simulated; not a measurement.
{"formula": "WTe2", "space_group": "Pmn2_1", "property": "magnetic order and moments", "units": {"net spin moment": "μB per formula unit", "spin moment of W": "μB"}, "notes": ["An atom's calculated moment is the spin within a sphere whose radius is about 0.4 of its shortest bond. That isn't what is measured: in an ionic crystal it leaves out part of the ion's spin, a tenth in one test. So no difference from a measured moment is worked out.", "A ground state's magnetic order is among collinear orders.", "A ground state's net spin moment is of the spins alone.", "A ground state's spin moment of W is of the spin within an atomic sphere.", "A hybrid's magnetic order is among a few collinear orders from r²SCAN's search.", "The starting structure is a calculated one from the Materials Project, with 12 atoms in the primitive cell.", "The ground states with a U are in PBE+U (U = 6.2 eV on W).", "Each ground state has the lowest of a few collinear magnetic orders, which needn't be the real crystal's.", "A method without structure_from relaxed the crystal itself. Its time sums all of its runs on this crystal, with any search of magnetic orders. A method with structure_from starts from that ground state, whose runs its time leaves out, and so does one with relaxed_again_from, which then relaxes the crystal by its own method. Runs on elements and free atoms, which many crystals share, are mostly left out too. Machines differ, so like runs' times can differ severalfold. K-points are counted before symmetry."], "caution": "Some of these results are doubtful; see the notes after them.", "calculated": {"the local density approximation": [{"method": "LDA", "program": "our DFT code", "values": {"magnetic order": "none", "net spin moment": 0.0, "spin moment of W": 0.0}, "vCPU_hours": 1.1, "longest_run": "Our DFT code, LDA single point with band energies (12 atoms, 160 k-points, bands at 461 k-points): 87 s on 16 vCPUs (Intel Xeon)"}], "GGAs": [{"method": "AM05", "program": "VASP 6.6.1", "caution": "Some of these results are doubtful; see the notes after them.", "values": {"magnetic order": "none", "net spin moment": 0.0, "spin moment of W": 0.0}}, {"method": "BLYP", "program": "our DFT code", "caution": "Some of these results are doubtful; see the notes after them.", "values": {"magnetic order": "none", "net spin moment": 0.0, "spin moment of W": 0.0}, "vCPU_hours": 1.8, "longest_run": "Our DFT code, BLYP relaxation (12 atoms, 120 k-points, 29 steps): 4.0 min on 16 vCPUs (Intel Xeon)"}, {"method": "PBE", "program": "our DFT code", "values": {"magnetic order": "none", "net spin moment": 0.0, "spin moment of W": 0.0}, "vCPU_hours": 1.0, "longest_run": "Our DFT code, PBE single point with band energies (12 atoms, 140 k-points, bands at 421 k-points): 76 s on 16 vCPUs (Intel Xeon)"}, {"method": "PBEsol", "program": "our DFT code", "values": {"magnetic order": "none", "net spin moment": 0.0, "spin moment of W": 0.0}, "vCPU_hours": 0.56, "longest_run": "Our DFT code, PBEsol single point with band energies (12 atoms, 160 k-points, bands at 446 k-points): 45 s on 16 vCPUs (AMD EPYC)"}, {"method": "revPBE", "program": "our DFT code", "caution": "Some of these results are doubtful; see the notes after them.", "values": {"magnetic order": "none", "net spin moment": 0.0, "spin moment of W": 0.0}, "vCPU_hours": 0.84, "longest_run": "Our DFT code, revPBE relaxation (12 atoms, 120 k-points, 16 steps): 62 s on 16 vCPUs (AMD EPYC)"}, {"method": "RPBE", "program": "our DFT code", "caution": "Some of these results are doubtful; see the notes after them.", "values": {"magnetic order": "none", "net spin moment": 0.0, "spin moment of W": 0.0}, "vCPU_hours": 1.0, "longest_run": "Our DFT code, RPBE single point with band energies (12 atoms, 120 k-points, bands at 138 k-points): 56 s on 16 vCPUs (Intel Xeon)"}], "GGAs with dispersion forces": [{"method": "BEEF-vdW", "program": "VASP 6.6.1", "values": {"magnetic order": "none", "net spin moment": 0.0, "spin moment of W": 0.0}}, {"method": "optB86b-vdW", "program": "VASP 6.6.1", "values": {"magnetic order": "none", "net spin moment": 0.0, "spin moment of W": 0.0}}, {"method": "optB88-vdW", "program": "VASP 6.6.1", "values": {"magnetic order": "none", "net spin moment": 0.0, "spin moment of W": 0.0}}, {"method": "PBE+D3", "program": "our DFT code", "values": {"magnetic order": "none", "net spin moment": 0.0, "spin moment of W": 0.0}, "vCPU_hours": 0.88, "longest_run": "Our DFT code, PBE+D3 single point with band energies (12 atoms, 160 k-points, bands at 474 k-points): 70 s on 16 vCPUs (Intel Xeon)"}, {"method": "rev-vdW-DF2", "program": "VASP 6.6.1", "values": {"magnetic order": "none", "net spin moment": 0.0, "spin moment of W": 0.0}}, {"method": "revPBE+D3", "program": "our DFT code", "values": {"magnetic order": "none", "net spin moment": 0.0, "spin moment of W": 0.0}, "vCPU_hours": 0.77, "longest_run": "Our DFT code, revPBE+D3 single point with band energies (12 atoms, 160 k-points, bands at 495 k-points): 48 s on 16 vCPUs (AMD EPYC)"}, {"method": "rVV10", "program": "VASP 6.6.1", "values": {"magnetic order": "none", "net spin moment": 0.0, "spin moment of W": 0.0}}, {"method": "vdW-DF-cx", "program": "VASP 6.6.1", "values": {"magnetic order": "none", "net spin moment": 0.0, "spin moment of W": 0.0}}, {"method": "vdW-DF2", "program": "VASP 6.6.1", "values": {"magnetic order": "none", "net spin moment": 0.0, "spin moment of W": 0.0}}, {"method": "vdW-DF3-opt2", "program": "VASP 6.6.1", "values": {"magnetic order": "none", "net spin moment": 0.0, "spin moment of W": 0.0}}], "meta-GGAs": [{"method": "LAK", "program": "VASP 6.6.1", "values": {"magnetic order": "none", "net spin moment": 0.0, "spin moment of W": 0.0}}, {"method": "MS2", "program": "VASP 6.6.1", "values": {"magnetic order": "none", "net spin moment": 0.0, "spin moment of W": 0.0}}, {"method": "OFR2", "program": "VASP 6.6.1", "values": {"magnetic order": "none", "net spin moment": 0.0, "spin moment of W": 0.0}}, {"method": "revTPSS", "program": "VASP 6.6.1", "values": {"magnetic order": "none", "net spin moment": 0.0, "spin moment of W": 0.0}}, {"method": "r²SCAN", "program": "our DFT code", "values": {"magnetic order": "none", "net spin moment": 0.0, "spin moment of W": 0.0}, "vCPU_hours": 1.1, "longest_run": "Our DFT code, r²SCAN single point with band energies (12 atoms, 140 k-points, bands at 423 k-points): 81 s on 16 vCPUs (Intel Xeon)"}, {"method": "r²SCAN+D3", "program": "our DFT code", "values": {"magnetic order": "none", "net spin moment": 0.0, "spin moment of W": 0.0}, "vCPU_hours": 1.0, "longest_run": "Our DFT code, r²SCAN+D3 relaxation (12 atoms, 120 k-points, 10 steps): 79 s on 16 vCPUs (Intel Xeon)"}, {"method": "r²SCAN+D4", "program": "our DFT code", "values": {"magnetic order": "none", "net spin moment": 0.0, "spin moment of W": 0.0}, "vCPU_hours": 0.93, "longest_run": "Our DFT code, r²SCAN+D4 relaxation (12 atoms, 140 k-points, 9 steps): 4.5 min on 4 vCPUs (Intel Xeon Platinum 8259CL)"}, {"method": "r²SCAN+rVV10", "program": "our DFT code", "values": {"magnetic order": "none", "net spin moment": 0.0, "spin moment of W": 0.0}, "vCPU_hours": 0.77, "longest_run": "Our DFT code, r²SCAN+rVV10 single point (12 atoms, 30 k-points, spin-polarised): 60 s on 4 vCPUs (Intel Xeon)"}, {"method": "r²SCAN-L", "program": "VASP 6.6.1", "values": {"magnetic order": "none", "net spin moment": 0.0, "spin moment of W": 0.0}}, {"method": "SCAN", "program": "VASP 6.6.1", "values": {"magnetic order": "none", "net spin moment": 0.0, "spin moment of W": 0.0}}], "functionals with a Hubbard U": [{"method": "PBE+U", "program": "our DFT code", "qualified_as": {"magnetic order": "its energy against the other sort of order wasn't established"}, "caution": "Some of these results are doubtful; see the notes after them.", "values": {"magnetic order": "ferrimagnetic", "net spin moment": 0.0, "spin moment of W": 2.69}, "vCPU_hours": 28, "longest_run": "Our DFT code, PBE+U relaxation (24 atoms, 48 k-points, spin-polarised, 19 steps): 9.5 min on 16 vCPUs (AMD EPYC)", "notes_on_the_results": {"notes": ["Its relaxed structure has space group R3m, to within 0.1 Å."]}}], "hybrid functionals": [{"method": "B3LYP", "program": "our DFT code", "caution": "Some of these results are doubtful; see the notes after them.", "values": {"magnetic order": "none", "net spin moment": 0.0, "spin moment of W": 0.0}, "vCPU_hours": 14, "longest_run": "Our DFT code, B3LYP single point (12 atoms, 32 k-points, spin-polarised): 17 min on 16 vCPUs (Intel Xeon)"}, {"method": "HSE06", "program": "our DFT code", "values": {"magnetic order": "none", "net spin moment": 0.0, "spin moment of W": 0.0}, "vCPU_hours": 11, "longest_run": "Our DFT code, HSE06 relaxation (12 atoms, 32 k-points, 9 steps): 19 min on 16 vCPUs (Intel Xeon)"}, {"method": "HSE06+D3", "program": "our DFT code", "values": {"magnetic order": "none", "net spin moment": 0.0, "spin moment of W": 0.0}, "vCPU_hours": 11, "longest_run": "Our DFT code, HSE06+D3 relaxation (12 atoms, 40 k-points, 11 steps): 16 min on 16 vCPUs (AMD EPYC)"}, {"method": "HSEsol", "program": "our DFT code", "values": {"magnetic order": "none", "net spin moment": 0.0, "spin moment of W": 0.0}, "vCPU_hours": 8.3, "longest_run": "Our DFT code, HSEsol relaxation (12 atoms, 32 k-points, 8 steps): 12 min on 16 vCPUs (AMD EPYC)"}, {"method": "PBE0", "program": "our DFT code", "values": {"magnetic order": "none", "net spin moment": 0.0, "spin moment of W": 0.0}, "vCPU_hours": 9.4, "longest_run": "Our DFT code, PBE0 single point (12 atoms, 32 k-points, spin-polarised): 6.2 min on 16 vCPUs (AMD EPYC)"}, {"method": "r²SCAN0", "program": "our DFT code", "values": {"magnetic order": "none", "net spin moment": 0.0, "spin moment of W": 0.0}, "vCPU_hours": 14, "longest_run": "Our DFT code, r²SCAN0 relaxation (12 atoms, 32 k-points, spin-polarised, 7 steps): 12 min on 16 vCPUs (Intel Xeon)"}, {"method": "r²SCANh", "program": "our DFT code", "values": {"magnetic order": "none", "net spin moment": 0.0, "spin moment of W": 0.0}, "vCPU_hours": 7.3, "longest_run": "Our DFT code, r²SCANh single point (12 atoms, 32 k-points, spin-polarised): 6.4 min on 16 vCPUs (AMD EPYC)"}]}, "notes_on_the_results": {"notes_on_several_methods": [{"methods": ["AM05", "BLYP", "revPBE", "RPBE", "B3LYP"], "note": "Its relaxation moved far from the starting structure, so its bonding may differ from the real crystal's."}, {"methods": ["AM05", "BLYP", "revPBE", "RPBE", "PBE+U", "B3LYP"], "note": "Its layers, chains or molecules are all but unbound in this functional, so its volume probably depends on where the relaxation stopped."}, {"methods": ["PBE", "OFR2", "SCAN", "PBE0"], "note": "Its relaxed structure has space group Pnma."}, {"methods": ["vdW-DF2", "r²SCAN", "HSE06", "HSEsol", "r²SCAN0", "r²SCANh"], "note": "Its relaxed structure has space group Pnma, to within 0.1 Å."}]}}